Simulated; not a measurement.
{"formula": "VMoIr6", "space_group": "P-6m2", "property": "plasma frequency and Fermi velocity", "method": {"name": "r²SCAN", "program": "The DFT code and BoltzTraP2 26.3.1", "known_error": "In our tests on 28 metals, its plasma frequencies missed the measured ones by 13% in the median and were mostly too high, most of all in the magnets Fe and FeSn, at 1.7 and 2.6 times the measured."}, "notes": ["BoltzTraP2 interpolated the bands from 363 irreducible k-points. The sums over the Fermi surface are at 300 K, without spin–orbit coupling. The plasma frequency is Drude's, unscreened. All electrons are taken to have one mean free path λ, which isn't calculated. Correlations that make electrons heavier are left out."], "values": {"plasma_frequency_eV": 4.96, "rms_fermi_velocity_1e5_m_per_s": 5.27, "resistivity_times_mean_free_path_1e-16_ohm_m2": 11.4, "lowest_plasma_frequency_eV": 4.87, "highest_plasma_frequency_eV": 5.12, "resistivity_times_mean_free_path_along_best_axis_1e-16_ohm_m2": 10.5, "resistivity_times_mean_free_path_along_worst_axis_1e-16_ohm_m2": 11.9}, "structure": {"cell": {"a": 5.464, "c": 4.359}, "sites": [["V", "1a", 0, 0, 0], ["Mo", "1d", "1/3", "2/3", 0.5], ["Ir", "3j", 0.5002, 0.4998, 0], ["Ir", "3k", 0.834, 0.166, 0.5]], "relaxed_in": "r²SCAN", "starting_structure": "a calculated one from the Open Quantum Materials Database"}, "ground_state": {"method": "r²SCAN", "program": "dft", "energy_above_hull_meV_per_atom": 0, "magnetic_order": "none"}, "notes_on_the_results": {"notes": ["The plasma frequency is 4.87 eV in the ab plane and 5.12 along c, with a root mean square of 4.96. On their own k-mesh, these sums have 0.48 states per eV and atom at the Fermi level.", "The resistivity times λ is 11.9 × 10⁻¹⁶ Ω m² in the ab plane and 10.5 along c, with a harmonic mean of 11.4."]}, "run_times": {"this_property": ["r²SCAN single point with band energies, 2 runs (8 atoms, 441 k-points): 15 s (bands at 72 k-points) and 21 s (bands at 152 k-points) on 4 vCPUs (AMD EPYC).", "r²SCAN single point with band energies, 3 runs (8 atoms, 441 k-points): from 15 s (bands at 363 k-points) to 16 s (bands at 320 k-points) on 16 vCPUs (AMD EPYC), summing to 47 s.", "BoltzTraP2, band interpolation and Boltzmann transport, 3 runs (8 atoms): from 6 s (7 bands, 72 irreducible k-points) to 8 s (7 bands, 363 irreducible k-points) on 4 vCPUs (AMD EPYC), summing to 22 s.", "Together these used 16 vCPU-minutes."]}}